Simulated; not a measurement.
{"formula": "HoCrTeO6", "space_group": "P-31c", "property": "effective masses", "method": {"name": "r²SCAN+U without spin–orbit coupling or phonons, as the bare bands' conductivity masses, averaged over each edge's carriers at 300 K", "program": "Our DFT code and BoltzTraP2 26.3.1"}, "notes": ["A carrier's mass is the harmonic mean over directions.", "The distance to the next band is the least at one k-point, among the states within 0.1 eV of the edge.", "The masses are averaged over magnetic domains.", "Real 4f levels, which are left out, can lie within the gap, and then take the place of a band edge.", "The moments are held in their order, which a real crystal may have lost at 300 K. Another order, even of nearly the same energy, can halve or double a heavy mass.", "These masses can depend strongly on the U, and with the same U two codes differed by a quarter in one of our tests. Real carriers in such a crystal may hop as small polarons, which are left out.", "The remaining notes are on the crystal's structure and ground state.", "Ho is calculated as trivalent, with its 4f electrons held in the core, so their moment and levels are left out. Its PAW file is pslibrary's, regenerated with an added f projector that was set by agreement with VASP.", "In our tests on oxides, the gap in r²SCAN with a U missed measured ones by 0.5 eV on average, and was about as often too wide as too narrow.", "The ground state's values with spin–orbit coupling are our DFT code's without it, plus the changes that VASP finds in r²SCAN+U, since our DFT code can't add it with our PAW files that hold 4f electrons in the core.", "r²SCAN+U can choose the wrong magnetic order, or give one to a crystal that really has none."], "caution": "Some of these results are doubtful; see the notes after them.", "structure": {"cell": {"a": 5.113, "c": 9.656}, "sites": [["Ho", "2b", 0, 0, 0], ["Cr", "2c", "1/3", "2/3", 0.25], ["Te", "2d", "2/3", "1/3", 0.25], ["O", "12i", 0.009, 0.3642, 0.6395]], "relaxed_in": "r²SCAN+U (U = 1 eV on Cr)", "starting_structure": "a calculated one from the Materials Project"}, "values": {"electron_mass_mₑ": 0.9, "electron_masses_by_direction_mₑ": {"in the ab plane": 0.83, "along c": 1.1}, "electron_density_of_states_mass_mₑ": 0.86, "effective_density_of_conduction_states_at_300_K_per_cm3": 2e+19, "distance_to_the_next_conduction_band_of_its_spin_eV": 0.0, "hole_mass_mₑ": 4.4, "hole_masses_by_direction_mₑ": {"in the ab plane": 4.0, "along c": 5.6}, "hole_density_of_states_mass_mₑ": 5.4, "effective_density_of_valence_states_at_300_K_per_cm3": 3.2e+20, "distance_to_the_next_valence_band_of_its_spin_eV": 0.0}, "ground_state": {"method": "r²SCAN+U", "program": "our DFT code", "energy_above_hull_meV_per_atom": 0, "magnetic_order_without_4f_moments": "antiferromagnetic"}, "notes_on_the_results": {"notes": ["The magnetic cell is twice as large as the crystal's primitive cell. That folds the bands, so the next band can be the same one, brought from another wavevector.", "The remaining notes are on the crystal's structure and ground state.", "Learned potentials relaxed some other structures of this formula and put them higher, and DFT didn't calculate them, so one may still be lower."], "on_the_method": {"known_error": "We have no test on magnets or on bands as narrow as its holes', whose masses depend strongly on the functional and the U, and whose real carriers often hop as small polarons."}}, "run_times": {"this_property": ["Our DFT code, r²SCAN+U single point with band energies, 5 runs (36 atoms, 128 k-points, spin-polarised): from 93 s (bands at 46 k-points) to 2.8 min (bands at 320 k-points) on 16 vCPUs (AMD EPYC), summing to 11 min.", "BoltzTraP2, band interpolation and Boltzmann transport (36 atoms, 20 bands, 387 irreducible k-points): 9 s on 4 vCPUs (Intel Xeon).", "Together these used 2.9 vCPU-hours."]}}